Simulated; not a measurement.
{"formula": "YbFeOSe", "space_group": "P6_3mc", "property": "relaxed structure and formation energy", "method": {"name": "r²SCAN", "program": "dft", "known_error": "On compounds other than oxides and halides in our tests, it missed measured formation enthalpies by 0.06 eV per atom and volumes by 1.6% on average. Its competing phases and elements may have used any of our builds. Put on one zero, their energies agreed within 0.13 meV per atom in nine of ten, but about one magnetic run in fifty ended in another state."}, "notes": ["The values with spin–orbit coupling rest on a further run, with no atom moved and the spins started along c. All the others leave it out.", "The hull is built from a list of measured and predicted phases of these elements, in the same method. Most of those were relaxed by a learned potential and then loosely by DFT, which in a few left the potential's cell as it was.", "In our tests the cohesive energies of 22 transition metals missed by 0.4 eV per atom on average, and a compound carries its elements' errors in proportion.", "Our list of phases has no other structure of this formula, so none was compared.", "r²SCAN binds trivalent Yb too weakly, by about 0.6 eV for each Yb atom beyond its usual error, and divalent YbCl₂ by 0.4, in our tests against measurement.", "Its two gaps alone don't show whether spin–orbit coupling has inverted the bands.", "With spin–orbit coupling a gap in r²SCAN is usually too narrow, unless the bands are inverted, so it needn't be nearer the real one than the gap without.", "r²SCAN can choose the wrong magnetic order, or give one to a crystal that really has none.", "r²SCAN puts the magnetic metals Cr, Fe and Co too low in energy beside many of their compounds, so this crystal's energy above the hull may be too high."], "caution": "Some of these results are doubtful; see the notes after them.", "values": {"formation_energy_eV_per_atom": -1.824, "energy_above_hull_meV_per_atom": 161, "cohesive_energy_eV_per_atom": 4.84, "band_gap_eV": 0.24, "gap_is_direct": false, "least_direct_gap_eV": 0.27, "density_g_per_cm3": 7.52, "volume_Å3_per_atom": 17.87, "magnetic_order": "antiferromagnetic", "kind_of_order_is_decided_in_this_method": false, "net_moment_μB_per_formula_unit": 0.0, "formation_energy_with_spin_orbit_eV_per_atom": -1.823, "band_gap_with_spin_orbit_eV": 0.08, "dimensions_of_bonding": 3, "is_polar": true, "nearest_neighbours_Å": {"Fe–O": 1.88, "Yb–O": 2.3, "Fe–Se": 2.44}, "neighbours": {"Yb": "3 O at 2.30 Å and 3 Se at 3.03 Å [YbO₃Se₃ octahedron, angles 78 to 113°; 1 more Se at 3.56 Å]", "Fe": "1 O at 1.88 Å and 3 Se at 2.44 Å [FeOSe₃ tetrahedron, angles 103 to 115°]", "O": "1 Fe at 1.88 Å and 3 Yb at 2.30 Å", "Se": "3 Fe at 2.44 Å and 3 Yb at 3.03 Å"}, "shortest_distances_of_other_pairs_Å": {"Yb–Fe": 3.35, "Yb–Yb": 3.83, "Fe–Fe": 3.83}, "lowest_mixture_of_other_formulas": [{"formula": "Yb3O3Se", "space_group": "C2/m", "share_of_atoms": 0.583, "formation_energy_eV_per_atom": -3.168, "structure_is_by_analogy": true}, {"formula": "FeSe", "space_group": "P4/nmm", "share_of_atoms": 0.333, "formation_energy_eV_per_atom": -0.411, "structure_is_from": "the Materials Project"}, {"formula": "Fe", "share_of_atoms": 0.083}], "energy_above_that_mixture_meV_per_atom": 161}, "structure": {"cell": {"a": 3.828, "c": 11.267}, "sites": [["Yb", "2b", "1/3", "2/3", 0], ["Fe", "2a", 0, 0, 0.223], ["O", "2a", 0, 0, 0.0565], ["Se", "2b", "1/3", "2/3", 0.3157]], "relaxed_in": "r²SCAN", "before_relaxation": {"source": "a calculated one from the Alexandria database", "space_group": "P6_3mc", "cell": {"a": 3.825, "c": 11.856}, "sites": [["Yb", "2b", "1/3", "2/3", 0], ["Fe", "2a", 0, 0, 0.2174], ["O", "2a", 0, 0, 0.0535], ["Se", "2b", "1/3", "2/3", 0.3131]]}}, "notes_on_the_results": {"notes": ["DFT reaches this structure both by itself and after a learned potential has taken the relaxation's first steps. No distortion of lower symmetry was looked for, except any that an order of spins or orbitals brings, so the crystal may be unstable against one.", "Through its 3 O and 3 Se, Yb shares edges with 6 Yb and 3 Fe, and corners with 6 Fe. Through its 1 O and 3 Se, Fe shares edges with 3 Yb, and corners with 6 Yb and 6 Fe (Fe–Se–Fe 103°).", "The formation energy is relative to fcc Yb, ferromagnetic bcc Fe, O₂ molecules and trigonal Se.", "The magnetic order is undecided, since the states that were compared may fill their orbitals differently.", "In its magnetic order, a distortion shifts atoms by up to 0.10 Å, which is averaged out in the structure that is given.", "Its gap is called direct or indirect in the zone of the magnetic cell, which is twice as large as the crystal's primitive cell and folds its bands. r²SCAN puts ytterbium's filled 4f states too high, so the real gap may be much wider than r²SCAN's."]}, "run_times": {"relaxation_and_ground_state": ["The learned potential PET-OMat, first guess at the structure, which DFT may not use (8 atoms): 9 s on 4 vCPUs (AMD EPYC).", "r²SCAN single point, 9 runs (8 atoms, spin-polarised): from 59 s (72 k-points) to 5.2 min (845 k-points) on 4 vCPUs (Intel Xeon), summing to 25 min.", "r²SCAN relaxation, 2 runs (8 atoms, spin-polarised): 59 s (400 k-points, 2 steps) and 3.0 min (300 k-points, 9 steps) on 16 vCPUs (Intel Xeon).", "r²SCAN relaxation, 2 runs (8 atoms, 147 k-points, spin-polarised): 1.8 min (2 steps) and 3.7 min (6 steps) on 4 vCPUs (Intel Xeon).", "r²SCAN single point, 5 runs (8 atoms, light settings): from 13 s (400 k-points) to 32 s (192 k-points, spin-polarised) on 4 vCPUs (Intel Xeon), summing to 2.2 min.", "r²SCAN single point, 11 runs (16 atoms, spin-polarised): from 22 s to 75 s (both of those: 200 k-points, light settings) on 16 vCPUs, summing to 7.8 min.", "r²SCAN relaxation, 5 runs (spin-polarised): from 29 s (16 atoms, 72 k-points, 5 steps) to 65 s (16 atoms, 144 k-points, 6 steps) on 16 vCPUs (Intel Xeon), summing to 3.5 min.", "r²SCAN single point with band energies, 4 runs (16 atoms, spin-polarised): from 21 s (48 k-points, bands at 15 k-points) to 1.9 min (200 k-points, bands at 106 k-points) on 16 vCPUs (Intel Xeon), summing to 4.3 min.", "r²SCAN+SOC single point with band energies, 2 runs (16 atoms, 48 k-points): 30 s (with a search for the band edges over many further k-points) and 51 s (bands at 15 k-points) on 16 vCPUs.", "Together these used 7.8 vCPU-hours."]}}